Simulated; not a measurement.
{"title": "Dissociative adsorption, on bare Co(0001): O₂ dissociates at its O–O bond", "sort": "dissociative adsorption", "process": "Steps of this sort occur in chemical vapour and atomic layer deposition. These molecules and this surface are one of many combinations that were calculated for comparison, and need not be a working process.", "equation": "O₂ → O* + O*", "notation": "A star marks what is bound to the surface.", "surface": "bare Co(0001)", "molecules": ["O₂, oxygen"], "series": [{"series": "on several surfaces: O₂ dissociates at its O–O bond", "what_changes": "the surface", "here": "bare Co(0001)"}], "method": {"slab": "The slab was cut from the bulk crystal, with 4 atomic layers. The lowest 2 are held at the bulk's places. The cell has r²SCAN+rVV10's own lattice constants. For this record DFT relaxed all but the 32 held atoms of the slab's 64 (Co₆₄), in a periodic cell of 9.85 by 9.85 Å at 120° (0.84 nm²) that is 22.5 Å high.", "dft": "Plane-wave PAW DFT in our DFT code, with a cutoff of 540 eV (around which the plane waves fade out), a 3×3 mesh of k-points shifted from Γ by 0.5 and 0.5 of a step, Gaussian smearing of 0.2 eV and a dipole correction. Each gas is one molecule in a box, at the same cutoff. Structures were converged on r²SCAN+rVV10's own forces, to 0.03 eV/Å unless a doubt says otherwise, by our optimiser, in which a learned potential only chooses the next point. Each energy is then a single point with a search for lower electronic states, magnetic ones included. That search keeps the metal's magnetic order.", "search": "Paths were searched with the potential PET-MAD (PET-MAD-S 1.6, learned from r²SCAN without spin), with D3(BJ) added. From 2 choices of reacting atoms it relaxed 160 poses with the bonds half made, tried to climb from 32 of them to saddles, and drove the bonds from 20 other starts, and found 20 paths, repeats included. The choices were of these sorts: over one Co atom; with the molecule's O brought to a Co atom bonded to nine Co, and its O to a Co atom bonded to nine Co. A second learned potential made 149 further searches for saddles and relaxed 200 poses of the adsorbed gas. One of the lowest paths was then tried in DFT. A lower path, or another reaction altogether, may exist. Any barrier between the gas and the path's start wasn't searched for in DFT.", "zero_point_terms": "They are harmonic, from the vibrations of 3 atoms at and around the reacting bonds, with all the others held. Each is for r²SCAN+rVV10's own states, and needn't suit a method whose value is between others.", "warnings": "The optimiser's points go through the program's interface for dynamics, which can warn of a trajectory's energy whenever the search jumps to an unrelated structure. A real change of electronic state at a given structure shows against its single point, and is then listed as a doubt."}, "known_errors": ["This sort of step missed our check against measurements. Against 10 barriers from the gas to the dissociation of H₂, CH₄ and NH₃ on elemental metals, derived from experiments, r²SCAN+rVV10 was off by 0.34 eV on average (55% of their mean size), and too low in 9. Of 24 differences over 0.3 eV between those cases, r²SCAN+rVV10 had the right sign in 24, and was off by 0.26 eV (35%) on average. Most of the references are for a rigid face, where ours relaxes. That of H₂ on Ru is on the way in from the gas, where ours is a later saddle. No precursor was checked.", "In 97 random steps of this kind, searched with one potential, a second search with twice the tries found a path more than 0.1 eV lower, or one with no barrier, in 16, where barriers averaged 0.9 eV. Three slower ones hadn't ended, and neither search can find a mechanism that wasn't among its routes.", "On our structures, mostly of non-metals, VASP's single points repeated 133 of r²SCAN+rVV10's barriers to 0.008 eV on average (1% of their mean size), and 159 reaction energies to 0.012 eV (1%). A finer k-mesh moved such values by under 0.01 eV on average (under 1%), and by 0.17 eV at most.", "Energies are electronic ones, extrapolated to no smearing, with no zero-point, thermal or entropy terms and no spin–orbit coupling. They hold for this slab and coverage, and the slab's size wasn't varied for this case."], "reacting_bonds": {"site_and_mechanism": "over one Co atom (as the search began, since a pair that it drew together doesn't meet on the path)", "bonds_to_break": ["O65–O66"], "pairs_that_the_search_drew_together": ["O65–Co52", "O66–Co52"]}, "outcome": "No barrier was found along this path. DFT followed it downhill to the reacted state. It starts 0.14 eV below the reactants apart, with the gas's nearest atom 3.0 Å from one of the surface's. The gas can also stay whole, as the adsorbed complex, and the barrier from that is unknown.", "values": [{"quantity": "barrier from the path's start to its end", "definition": "No saddle was found, in r²SCAN+rVV10. The other methods didn't test that.", "eV": {"r²SCAN+rVV10": 0.0}}, {"quantity": "adsorption energy", "definition": "The energy of the adsorbed complex less that of the reactants apart. It's negative where the gas binds, before it reacts. Only places near the reacting sites were searched.", "eV": {"r²SCAN+rVV10": -1.97, "rev-vdW-DF2": -1.92, "RPBE": -1.14}, "agreement": "The slab's 2 methods with dispersion agree on the sign, and span 0.05 eV, or 3% of r²SCAN+rVV10's value. RPBE, without dispersion, has the same sign as r²SCAN+rVV10.", "zero_point_term_to_add_eV": {"r²SCAN+rVV10": 0.03}}, {"quantity": "reaction energy", "definition": "The energy of the path's end less that of the reactants apart. It's negative where the step releases energy. The product is the minimum in which this path ends, and may not be the lowest.", "eV": {"r²SCAN+rVV10": -5.4, "rev-vdW-DF2": -5.17, "RPBE": -4.12}, "agreement": "The slab's 2 methods with dispersion agree on the sign, and span 0.23 eV, or 4% of r²SCAN+rVV10's value. RPBE, without dispersion, has the same sign as r²SCAN+rVV10.", "zero_point_term_to_add_eV": {"r²SCAN+rVV10": 0.06}}], "notes": ["A separate search over sites and conformers found no product of this equation alone that lies more than 0.05 eV below this path's."], "states": {"about": "All of these are r²SCAN+rVV10's, unless a key names another method. An atom's number is its place in the cell, and a bonded neighbour is any atom within about 1.3 times the sum of the covalent radii, which at a saddle can be a mere contact. Energies count from the surface before the step, with any arriving gas far away. Stiff vibrations are the harmonic ones above 1300 cm⁻¹, of the atoms around the reacting bonds alone. Atoms' moments are Hirshfeld's. Where a molecule has no bound empty level, its LUMO is a state of its box. A d band's centre is taken from 10 eV below the Fermi level to 5 eV above. The dipole is the whole cell's, and is positive where its positive end is on top.", "in_order": [{"state": "the surface before the step", "is": "a minimum", "bonded_neighbours_Å": {"Co52": "9 Co at 2.39 to 2.46"}, "bader_charges_e": {"Co52": -0.02}, "moments_muB": {"cell": 114.57, "Co52": 1.8}, "work_function_eV": 5.11, "d_band_centres_from_the_fermi_level_eV": {"Co52": -1.72}, "cell's_moment_by_method_muB": {"r²SCAN+rVV10": 114.6, "rev-vdW-DF2": 106.6, "RPBE": 107.5}, "dipole_e_Å": 0.02}, {"state": "the arriving gas", "is": "a molecule of O₂", "lengths_Å": {"O65–O66": 1.21}, "stiff_vibrations_per_cm": [1627], "bonded_neighbours_Å": {"O65": "O66 1.21", "O66": "O65 1.21"}, "bader_charges_e": {"O65": 0.0, "O66": 0.0}, "moments_muB": {"molecule": 2.0, "O65": 1.0, "O66": 1.0}, "homo_lumo_gap_eV": {"r²SCAN+rVV10": 3.44}}, {"state": "the adsorbed complex", "is": "a minimum off the path, the lowest that was found with the gas whole, which may lie at another site", "energy_eV": -1.97, "lengths_Å": {"O65–O66": 1.49, "O66–Co64": 1.78, "O65–Co52": 1.93}, "bonded_neighbours_Å": {"Co52": "O65 1.93, 9 Co at 2.41 to 2.64", "Co64": "O66 1.78, 9 Co at 2.39 to 2.64", "O65": "O66 1.49, Co52 1.93, Co49 1.93", "O66": "O65 1.49, Co64 1.78"}, "bader_charges_e": {"Co52": 0.22, "Co64": 0.28, "O65": -0.59, "O66": -0.47, "sum over the atoms from the gas": -1.06}, "moments_muB": {"cell": 115.77, "Co52": 1.84, "Co64": 1.83, "O65": 0.17, "O66": 0.23}, "work_function_eV": 5.45, "dipole_e_Å": -0.13, "other_bonds_since_the_reactants": "Co49–O65 and Co64–O66 formed"}, {"state": "the path's start", "is": "no minimum, but the point from which DFT's free relaxation began, as the potential's search placed it", "energy_eV": -0.14, "lengths_Å": {"O65–O66": 1.21, "O65–Co52": 2.99, "O66–Co52": 3.65}}, {"state": "the path's end", "is": "a minimum", "energy_eV": -5.4, "lengths_Å": {"O65–O66": 2.79, "O65–Co52": 1.83, "O66–Co52": 3.23}, "bonded_neighbours_Å": {"Co52": "O65 1.83, 9 Co at 2.39 to 2.64", "O65": "Co49 1.83, Co52 1.83, Co64 1.92", "O66": "Co59 1.83, Co63 1.83, Co64 1.92"}, "bader_charges_e": {"Co52": 0.29, "O65": -1.0, "O66": -1.0, "sum over the atoms from the gas": -2.01}, "moments_muB": {"cell": 115.75, "Co52": 1.86, "O65": 0.26, "O66": 0.26}, "work_function_eV": 5.42, "dipole_e_Å": -0.12, "other_bonds_since_the_reactants": "Co49–O65, Co59–O66, Co63–O66, Co64–O65 and Co64–O66 formed"}]}, "structures": {"about": "Positions in Å of the reacting groups and the atoms that hold them, with the vacuum along +z. The slab is periodic in its plane, so two bonded atoms may be printed a cell apart. The minima and saddles are r²SCAN+rVV10's.", "the path's start": "Co49 -3.70 9.25 11.99; Co52 -2.46 7.12 12.01; Co59 -6.16 4.98 11.99; Co63 -3.70 4.98 11.99; Co64 -4.93 7.11 11.99; O65 -2.04 7.43 14.96; O66 -2.84 6.83 15.63", "the path's end": "Co49 -3.71 9.31 12.06; Co52 -2.38 7.10 12.05; Co59 -6.23 4.96 12.06; Co63 -3.65 4.91 12.05; Co64 -5.01 7.16 12.26; O65 -3.53 7.92 13.22; O66 -4.93 5.50 13.22"}, "run_times": ["search for the step's paths with the learned potential PET-MAD and D3(BJ) (66 atoms): 743 s on 16 vCPUs (Intel Xeon).", "first guesses at the step's saddles with the learned potential PET-MAD and D3(BJ) (66 atoms): 284 s on 16 vCPUs (AMD EPYC).", "searches for saddles and their ends with a learned potential, and not DFT, 3 runs (66 atoms): 25 to 165 s each on one shared H100.", "turning groups about their bonds, with no energies: 2 s on 4 vCPUs (AMD EPYC).", "relaxations with a learned potential, and not DFT, 2 runs (66 atoms): 25 to 33 s each on one shared H100.", "checks of the proposed structures with the learned potential PET-MAD and D3(BJ), 2 runs (66 atoms): 26 to 112 s each on 8 vCPUs (AMD EPYC, Intel Xeon).", "r²SCAN+rVV10 relaxation in our DFT code, with the learned potential PET-OMat choosing the steps (64 atoms): 409 s on 16 vCPUs (AMD EPYC).", "r²SCAN+rVV10 single point in our DFT code, with a search for lower electronic states, 10 runs (64 to 66 atoms): 298 to 619 s each on 16 vCPUs (AMD EPYC, AMD EPYC 9755, Intel Xeon).", "r²SCAN+rVV10 relaxation of a molecule in our DFT code, with the learned potential PET-MAD choosing the steps (2 atoms): 52 s on 8 vCPUs (AMD EPYC).", "r²SCAN+rVV10 single point of a molecule in our DFT code, with a search for lower electronic states (2 atoms): 26 s on 8 vCPUs (AMD EPYC).", "r²SCAN+rVV10 search for saddles and their ends in our DFT code, with the learned potential PET-MAD choosing the steps (66 atoms): 2,297 s on 16 vCPUs (AMD EPYC).", "r²SCAN+rVV10 relaxation in our DFT code, with the learned potential PET-MAD choosing the steps, 7 runs (66 atoms): 539 to 1,902 s each on 16 vCPUs (AMD EPYC, Intel Xeon).", "search for the lowest product with the learned potential PET-MAD and D3(BJ) (66 atoms): 139 s on 16 vCPUs (AMD EPYC).", "rev-vdW-DF2 single point of a molecule in our DFT code, with a search for lower electronic states (2 atoms): 38 s on 8 vCPUs (AMD EPYC).", "RPBE single point of a molecule in our DFT code, with a search for lower electronic states (2 atoms): 21 s on 8 vCPUs (AMD EPYC).", "rev-vdW-DF2 single point in our DFT code, with a search for lower electronic states (64 atoms): 475 s on 16 vCPUs (Intel Xeon).", "RPBE single point in our DFT code, with a search for lower electronic states (64 atoms): 512 s on 16 vCPUs (Intel Xeon).", "rev-vdW-DF2 single points on 2 structures in our DFT code, with a search for lower electronic states (66 atoms): 397 s on 16 vCPUs (AMD EPYC).", "RPBE single points on 2 structures in our DFT code, with a search for lower electronic states (66 atoms): 380 s on 16 vCPUs (Intel Xeon).", "r²SCAN+rVV10 force constants by finite differences in our DFT code, 3 runs (64 to 66 atoms): 1,065 to 1,404 s each on 16 vCPUs (AMD EPYC, Intel Xeon).", "r²SCAN+rVV10 force constants by finite differences in our DFT code (2 atoms): 197 s on 8 vCPUs (Intel Xeon)."]}